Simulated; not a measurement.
{"formula": "CrTiO4(SO4)", "space_group": "P1", "property": "orbital make-up of the electronic states", "method": {"name": "r²SCAN, with Löwdin's projections of the states", "program": "our DFT code", "known_error": "In our tests on 61 crystals, our DFT code and VASP agreed within 0.05 eV on a centre and 1 point on a share nine times in ten, but another choice of orbitals often changes a share by 10 to 60% of itself, and typically moves a centre by 0.1 eV, or by 0.3 for an early metal's d and 0.7 for a metal's p."}, "notes": ["Our DFT code projects the states on free atoms' orbitals, made orthogonal by Löwdin's method, and our own script averages over energy, so counts and shares are approximate.", "A shell's centre is the mean energy of the middle 80% of its filled states, over all its element's atoms, and its marks are the means around their 10% and 90% points. Its count includes its share of the bonds, so a formally empty shell has one too.", "What a shell has below the lowest energy that is counted, as in the 2s bands of N, O and F, is left out, so its count can be short.", "Energies are from the valence-band top, and states are counted down to −12 eV. A shell may have gaps between its marks, so its centre is a mean and needn't be a level. Weight in a distant band can pull a mark far out, and the centre too.", "The shares of the highest filled and the lowest empty state are means over any states that are degenerate with them. Those within 0.3 eV can differ, since a flatter band nearby can outweigh that state.", "The rest of the states lies in shells that aren't named, such as most elements' outer s, or in no orbital, as between the atoms. Most metals' empty p shells aren't projected on, so their neighbours' counts and shares take in part of that weight.", "The remaining notes are on the crystal's structure and ground state.", "The gap in r²SCAN is typically 20 to 30% too narrow, by our tests."], "caution": "The crystal's structure or ground state is in some doubt; see the notes after the results.", "structure": {"cell": {"a": 8.6, "b": 8.631, "c": 8.843, "alpha": 116.55, "beta": 91.44, "gamma": 119.31}, "sites": [["Cr", "1a", 0, 0, 0], ["Cr", "1a", 0.0614, 0.5901, 0.4978], ["Cr", "1a", 0.7589, 0.0004, 0.478], ["Ti", "1a", 0.1661, 0.0854, 0.6657], ["Ti", "1a", 0.3738, 0.4878, 0.3043], ["Ti", "1a", 0.8637, 0.4965, 0.8261], ["S", "1a", 0.2373, 0.5316, 0.9768], ["S", "1a", 0.4891, 0.2998, 0.5007], ["S", "1a", 0.5379, 0.2879, -0.0092], ["O", "1a", 0.0024, 0.5693, 0.669], ["O", "1a", 0.0512, 0.9905, 0.8185], ["O", "1a", 0.0905, 0.579, 0.9769], ["O", "1a", 0.1627, 0.8374, 0.5483], ["O", "1a", 0.1946, 0.1839, 0.1741], ["O", "1a", 0.1596, 0.3351, 0.8001], ["O", "1a", 0.213, 0.5217, 0.4423], ["O", "1a", 0.2288, 0.4764, 0.1163], ["O", "1a", 0.3015, 0.1954, 0.5271], ["O", "1a", 0.4071, 0.2446, 0.8403], ["O", "1a", 0.4183, 0.6977, 0.0061], ["O", "1a", 0.5111, 0.154, 0.3601], ["O", "1a", 0.4998, 0.4633, 0.4716], ["O", "1a", 0.4916, 0.1042, -0.0129], ["O", "1a", 0.5389, 0.4474, 0.1574], ["O", "1a", 0.5481, 0.7795, 0.4173], ["O", "1a", 0.6358, 0.4229, 0.6757], ["O", "1a", 0.7286, 0.4015, 0.973], ["O", "1a", 0.7795, 0.0466, 0.3266], ["O", "1a", 0.7911, 0.2039, 0.6609], ["O", "1a", 0.8503, 0.0527, 0.0241], ["O", "1a", 0.8818, 0.4502, 0.3359], ["O", "1a", 0.914, 0.7632, 0.9726], ["O", "1a", 0.9273, 0.9637, 0.5144]], "relaxed_in": "r²SCAN", "starting_structure": "a calculated one from the Materials Project"}, "values": {"filled_shells": {"Cr 3d": {"electrons_per_atom": 3.8, "centre_eV": -4.04, "lower_mark_eV": -4.9, "upper_mark_eV": -2.6}, "Ti 3d": {"electrons_per_atom": 1.9, "centre_eV": -3.71, "lower_mark_eV": -7.3, "upper_mark_eV": -1.2}, "S 3p": {"electrons_per_atom": 1.2, "centre_eV": -6.06, "lower_mark_eV": -7.3, "upper_mark_eV": -2.5}, "O 2p": {"electrons_per_atom": 4.7, "centre_eV": -2.64, "lower_mark_eV": -5.9, "upper_mark_eV": -0.5}}, "shares_within_0.3_eV_of_the_valence_band_top_percent": {"O 2p": 97, "Ti 3d": 1, "S 3p": 1, "the rest": 1}, "shares_within_0.3_eV_of_the_conduction_band_bottom_percent": {"Cr 3d": 41, "Ti 3d": 31, "O 2p": 25, "the rest": 3}, "shares_of_the_highest_filled_state_percent": {"O 2p": 98, "the rest": 1}, "shares_of_the_lowest_empty_state_percent": {"Cr 3d": 42, "Ti 3d": 33, "O 2p": 22, "the rest": 3}}, "ground_state": {"method": "r²SCAN", "program": "our DFT code", "energy_above_hull_meV_per_atom": 26, "magnetic_order": "none"}, "notes_on_the_results": {"notes": ["The remaining notes are on the crystal's structure and ground state.", "The crystal's relaxation moved far from the starting structure."]}, "run_times": {"this_property": ["Our DFT code, r²SCAN single point with density of states (33 atoms, 4×4×4 k-mesh, 576-point k-mesh for the density of states): 5.4 min on 16 vCPUs (AMD EPYC)."]}}